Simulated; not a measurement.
{"material": "amorphous SiO₂/largely crystalline HfO₂ with an oxide layer of 50% Sr and 50% Zr, at 10.9×10¹⁴ cations/cm²", "family": "thinner and thicker dipole layers between amorphous silica and largely crystalline hafnia", "design": {"dopant": "Zr", "codopant": "Sr", "share": 50, "cations": 12}, "added_cations_1e14_per_cm2": {"Sr": 5.44, "Zr": 5.44}, "method": "Learned potentials made this structure. NEP89 quenched the two films, and PET-MAD relaxed them, and then, with every mass set to 25 u, melted the middle of the stack at 5000 K, held it at 3200 K for 4.5 ps, cooled it to 1400 K in 9 ps and then to 100 K, and relaxed it. r²SCAN at 500 eV (PAW, Γ point, dipole correction) then relaxed it for up to 12 steps, towards 0.12 eV/Å. Atoms tagged 0 stayed where the potentials put them, and those tagged 2 moved as one body. The undoped stacks' and crystalline oxides' values were calculated beforehand in the DFT code, with the same PAW files. A threshold shift is the vacuum step of a blank, which is the same stack with a layer of HfO₂, less this stack's. The blank's layer has as many cations as this one. What HSE06 adds to the blank is taken from a blank with eight. No cell was tested for whether bonds still join the silica to the hafnia.", "check_against_measurements": "At this dose the method failed its check. With La, Al and Y, mean shifts from the blank were 0.37 V off, where predicting no shift gives 0.29, though the three came out in the measured order. From the stack with no layer, which wasn't the check's zero, they were 0.20 V off. The measured values were interpolated or scaled from other doses, and the other elements and quantities are unchecked at this one. Measured with Sr alone, in other stacks: the most negative of five caps of unknown dose (Kirsch et al., Applied Physics Letters, 2008), whose shifts were 0.25 to 0.6 V in size (Sivasubramani et al., VLSI Symposium 2007). No measured shift was compared for Zr.", "limits": "There is no silicon channel, gate metal or fixed charge, and the layer was put at the interface by hand. The potentials have no explicit long-range electrostatics. PET-MAD's energies favour large dipoles more than r²SCAN's do, so it probably exaggerates differences between layers. The slab's free faces can set its gap. The melt's height is fixed by an assumed volume for each oxide, which the added thickness mostly repeats.", "note": "This is one small glass. Its step scatters from glass to glass by 0.6 to 1.2 V, depending on the layer, so only the mean of many is a prediction. A state's shares are as the DFT code divides it among the atoms, and another division would give other shares.", "zero_of_the_shifts": "The blank only adds HfO₂ to HfO₂, which should shift nothing, yet its vacuum step lies 0.41 ± 0.05 V from that of the stack with no layer, for an unknown cause. So the zero of these shifts is unsure by about that much, and those from the blank were mostly more negative than the measured ones.", "threshold_shift_of_all_cells_V": {"mean": -0.906, "standard_error": 0.074, "cells": 127, "mean_from_the_stack_with_no_layer": -0.501}, "r2SCAN": {"vacuum_step_hafnia_less_silica_eV": -0.671, "slab_gap_eV": 4.11, "highest_filled_state_shares": {"O": 0.95, "Si": 0.01, "Hf": 0.01, "Sr": 0.01, "Zr": 0.02}, "lowest_empty_state_shares": {"O": 0.46, "Si": 0.02, "Hf": 0.27, "Sr": 0.06, "Zr": 0.19}, "threshold_shift_V": -0.727, "largest_force_left_eV_per_angstrom": 0.238, "dopants": {"Sr": {"effective_coordination_number": 5.51, "oxygen_bond_angstrom": 2.526, "share_of_its_oxygens_on_Si": 0.5, "share_of_its_oxygens_on_Hf": 0.33}, "Zr": {"effective_coordination_number": 5.54, "oxygen_bond_angstrom": 2.091, "share_of_its_oxygens_on_Si": 0.25, "share_of_its_oxygens_on_Hf": 0.57}}, "Si_O_Si_bridges": 43, "oxygens_on_one_Si": 10, "O_O_bonds": 0}, "structure_from_the_learned_potentials": {"cell_angstrom": [10.5, 10.5, 30.0], "elements": "O Si O O O Si Si Si Si O O Si O O Si O O Si O O O Si O O O O O Si Si Si O O O O O Si O Si O Si O O O Si Si O O O Si Si O O Si O Si O O O O O O Si O O Si O O O O O O Si Hf O O Hf O Hf O Hf O O Hf O Hf O O O O O Hf Hf Hf O O Hf O O O Hf O Hf O Hf O O O O Hf Hf Hf Hf O Hf O O O Hf O O O O O Hf O Hf O O O O Hf O O O O Hf O O O O O Hf O O O Sr O O O O Sr O O O O O Zr Zr Sr Zr Zr O O O Zr O Sr O O O Sr Sr Zr O", "tags": "000101101000011110101101111000110100010111000001100111101000011001010111222211211122221111112221221122221111221112222112212122111112211121222211111111111111111111111111111111", "positions_angstrom": [[9.705, 2.914, 5.117], [5.353, 4.503, 6.528], [2.316, 9.972, 5.642], [6.268, 3.455, 10.117], [0.91, 6.389, 7.457], [9.808, 7.848, 11.73], [5.771, 0.484, 11.545], [0.956, 6.766, 5.858], [2.035, 8.544, 10.797], [6.154, 0.969, 7.723], [7.594, 1.298, 5.555], [10.492, 2.656, 8.267], [0.578, 3.699, 7.172], [7.616, 9.019, 9.607], [4.841, 3.465, 9.358], [1.898, 5.004, 9.583], [5.718, 9.595, 12.484], [9.18, 1.547, 5.893], [5.146, 10.406, 10.12], [6.654, 5.392, 6.148], [10.326, 4.742, 11.952], [4.358, 8.704, 12.811], [1.204, 1.643, 8.645], [2.713, 1.208, 20.426], [9.723, 0.15, 9.688], [4.985, 1.667, 12.251], [7.789, 4.63, 11.503], [7.882, 5.614, 7.154], [3.874, 9.891, 6.178], [2.011, 6.292, 8.643], [0.905, 8.156, 11.939], [6.851, 6.353, 9.999], [5.508, 2.968, 6.011], [2.722, 5.293, 12.372], [10.183, 0.298, 5.544], [0.75, 9.684, 6.107], [4.953, 0.424, 5.475], [7.926, 7.444, 9.408], [9.308, 1.839, 7.492], [2.462, 4.474, 11.047], [1.733, 10.058, 10.249], [1.623, 3.058, 11.294], [0.666, 5.363, 5.035], [6.073, 1.426, 6.157], [3.725, 6.947, 6.34], [9.153, 5.271, 6.309], [5.13, 4.514, 8.149], [3.973, 4.093, 10.561], [10.478, 3.338, 11.212], [10.303, 4.247, 5.85], [4.221, 5.457, 5.883], [9.975, 3.324, 9.652], [0.748, 0.121, 9.068], [7.365, 0.67, 11.123], [7.261, 4.735, 9.966], [3.804, 10.355, 7.742], [9.724, 2.095, 11.946], [2.442, 7.147, 5.404], [4.506, 8.368, 6.103], [0.769, 9.697, 7.74], [0.193, 8.203, 5.641], [8.434, 10.123, 10.514], [9.025, 9.295, 11.808], [7.91, 7.113, 7.804], [4.909, 0.551, 8.692], [1.71, 7.531, 9.634], [7.689, 4.542, 8.375], [4.254, 2.044, 8.97], [3.37, 6.848, 7.937], [3.339, 9.555, 13.726], [9.326, 7.216, 10.285], [9.437, 1.926, 13.553], [0.947, 6.494, 24.527], [0.938, 2.492, 22.958], [0.946, 5.017, 23.143], [4.445, 1.24, 24.539], [9.845, 1.062, 20.947], [4.048, 10.137, 19.759], [2.696, 5.344, 24.959], [0.953, 2.201, 20.948], [3.129, 3.118, 18.088], [4.382, 4.574, 19.863], [6.194, 3.903, 23.433], [6.196, 0.092, 24.965], [0.943, 1.237, 24.538], [7.942, 10.271, 23.144], [9.336, 6.287, 16.652], [2.519, 3.653, 21.34], [2.792, 8.946, 21.143], [7.796, 0.887, 19.626], [6.548, 1.418, 17.986], [4.334, 2.776, 20.818], [7.945, 6.493, 24.529], [4.441, 7.741, 22.951], [0.945, 10.272, 23.137], [6.258, 4.848, 19.169], [2.693, 2.534, 24.913], [7.94, 2.493, 22.953], [0.775, 8.188, 18.836], [9.366, 10.056, 19.64], [6.197, 7.783, 24.906], [7.944, 1.242, 24.537], [4.446, 10.268, 23.15], [2.695, 3.902, 23.437], [9.794, 3.567, 21.393], [6.264, 3.479, 21.265], [5.149, 1.393, 19.686], [7.986, 3.841, 19.33], [6.194, 9.155, 23.434], [9.694, 9.158, 23.423], [6.41, 8.072, 18.2], [2.191, 4.818, 19.485], [10.466, 0.209, 18.091], [4.445, 6.488, 24.534], [2.688, 7.786, 24.904], [9.687, 2.538, 24.915], [7.94, 7.743, 22.944], [0.999, 7.522, 20.758], [0.489, 5.763, 20.033], [9.696, 5.348, 24.957], [4.444, 5.017, 23.144], [2.894, 10.172, 18.015], [9.695, 7.788, 24.894], [4.568, 7.393, 20.883], [4.441, 2.489, 22.954], [2.693, 9.154, 23.429], [6.286, 6.718, 19.997], [0.892, 3.077, 19.169], [2.287, 5.841, 17.815], [9.237, 9.378, 15.904], [9.935, 7.995, 17.149], [9.696, 0.094, 24.954], [6.195, 5.342, 24.957], [9.932, 8.872, 21.185], [5.752, 9.993, 18.133], [8.189, 2.537, 20.842], [2.69, 0.091, 24.958], [5.49, 9.193, 21.004], [7.944, 5.02, 23.141], [0.947, 7.742, 22.94], [6.192, 2.534, 24.908], [9.693, 3.905, 23.438], [8.248, 1.823, 17.038], [0.446, 2.314, 16.609], [9.337, 7.102, 13.072], [2.19, 6.997, 14.164], [6.44, 8.228, 16.12], [6.966, 5.712, 14.14], [2.955, 1.645, 15.886], [5.583, 1.495, 16.188], [2.5, 1.329, 13.331], [0.287, 1.323, 14.224], [4.823, 7.339, 13.535], [4.271, 8.072, 18.933], [8.336, 8.581, 18.564], [3.499, 8.385, 11.435], [9.627, 0.85, 16.074], [1.84, 1.571, 17.737], [7.77, 9.007, 14.093], [2.551, 7.772, 17.622], [5.544, 6.461, 15.499], [2.79, 6.433, 20.711], [5.81, 3.337, 17.871], [9.074, 3.424, 14.137], [4.338, 3.062, 16.44], [8.359, 0.894, 14.171], [5.229, 4.39, 12.728], [3.822, 7.461, 16.06], [4.519, 4.613, 15.148], [6.105, 6.051, 17.491], [4.365, 10.002, 15.961], [9.643, 4.119, 17.572], [8.668, 5.134, 13.213], [1.207, 8.068, 16.16]]}, "structure_after_r2SCAN": {"cell_angstrom": [10.5, 10.5, 30.0], "elements": "O Si O O O Si Si Si Si O O Si O O Si O O Si O O O Si O O O O O Si Si Si O O O O O Si O Si O Si O O O Si Si O O O Si Si O O Si O Si O O O O O O Si O O Si O O O O O O Si Hf O O Hf O Hf O Hf O O Hf O Hf O O O O O Hf Hf Hf O O Hf O O O Hf O Hf O Hf O O O O Hf Hf Hf Hf O Hf O O O Hf O O O O O Hf O Hf O O O O Hf O O O O Hf O O O O O Hf O O O Sr O O O O Sr O O O O O Zr Zr Sr Zr Zr O O O Zr O Sr O O O Sr Sr Zr O", "tags": "000101101000011110101101111000110100010111000001100111101000011001010111222211211122221111112221221122221111221112222112212122111112211121222211111111111111111111111111111111", "positions_angstrom": [[9.705, 2.914, 5.117], [5.353, 4.503, 6.528], [2.316, 9.972, 5.642], [6.323, 3.465, 10.133], [0.91, 6.389, 7.457], [9.84, 7.811, 11.654], [5.803, 0.359, 11.48], [0.956, 6.766, 5.858], [2.046, 8.515, 10.73], [6.154, 0.969, 7.723], [7.594, 1.298, 5.555], [10.492, 2.656, 8.267], [0.578, 3.699, 7.172], [7.628, 8.99, 9.587], [4.907, 3.459, 9.354], [1.958, 5.008, 9.584], [5.737, 9.451, 12.354], [9.18, 1.547, 5.893], [5.148, 10.326, 10.069], [6.654, 5.392, 6.148], [10.431, 4.638, 12.135], [4.385, 8.527, 12.632], [1.204, 1.643, 8.645], [2.636, 0.7, 19.851], [9.731, 0.152, 9.644], [5.01, 1.518, 12.21], [7.997, 4.55, 11.513], [7.882, 5.614, 7.154], [3.874, 9.891, 6.178], [2.011, 6.292, 8.643], [0.942, 8.107, 11.887], [6.925, 6.323, 10.045], [5.508, 2.968, 6.011], [2.756, 5.173, 12.354], [10.183, 0.298, 5.544], [0.75, 9.684, 6.107], [4.953, 0.424, 5.475], [7.952, 7.417, 9.403], [9.308, 1.839, 7.492], [2.507, 4.389, 11.02], [1.756, 10.053, 10.242], [1.623, 2.998, 11.222], [0.666, 5.363, 5.035], [6.073, 1.426, 6.157], [3.725, 6.947, 6.34], [9.153, 5.271, 6.309], [5.13, 4.514, 8.149], [4.019, 4.016, 10.565], [10.475, 3.321, 11.222], [10.303, 4.247, 5.85], [4.221, 5.457, 5.883], [10.007, 3.382, 9.639], [0.762, 0.121, 9.063], [7.374, 0.626, 11.068], [7.397, 4.712, 10.029], [3.804, 10.355, 7.742], [9.687, 2.036, 11.829], [2.442, 7.147, 5.404], [4.506, 8.368, 6.103], [0.769, 9.697, 7.74], [0.193, 8.203, 5.641], [8.461, 10.092, 10.468], [9.078, 9.266, 11.738], [7.91, 7.113, 7.804], [4.909, 0.551, 8.692], [1.63, 7.555, 9.556], [7.689, 4.542, 8.375], [4.292, 2.037, 8.992], [3.37, 6.848, 7.937], [3.324, 9.364, 13.512], [9.396, 7.203, 10.198], [9.416, 1.694, 13.406], [0.972, 5.956, 24.065], [0.963, 1.954, 22.496], [0.971, 4.48, 22.681], [4.47, 0.702, 24.077], [9.918, 0.528, 20.501], [4.078, 9.582, 19.482], [2.721, 4.806, 24.497], [0.975, 1.718, 20.511], [3.289, 2.637, 18.091], [4.488, 4.456, 19.561], [6.219, 3.366, 22.971], [6.221, -0.446, 24.503], [0.968, 0.699, 24.076], [7.967, 9.733, 22.682], [9.564, 5.787, 15.514], [2.565, 3.18, 20.858], [2.82, 8.465, 20.749], [7.869, 0.288, 19.256], [6.608, 0.899, 17.728], [4.366, 2.421, 20.151], [7.97, 5.955, 24.067], [4.466, 7.203, 22.489], [0.97, 9.734, 22.675], [6.45, 4.427, 18.908], [2.718, 1.996, 24.451], [7.965, 1.956, 22.491], [0.654, 7.684, 18.433], [9.471, 9.504, 19.206], [6.222, 7.245, 24.444], [7.969, 0.704, 24.075], [4.47, 9.73, 22.688], [2.72, 3.364, 22.975], [9.828, 3.042, 20.95], [6.305, 3.034, 20.753], [5.219, 0.788, 19.467], [8.136, 3.329, 18.908], [6.219, 8.617, 22.972], [9.719, 8.62, 22.961], [6.475, 7.61, 17.947], [2.139, 4.371, 19.054], [10.616, -0.238, 17.742], [4.47, 5.95, 24.072], [2.713, 7.248, 24.442], [9.712, 2.0, 24.453], [7.965, 7.205, 22.482], [0.866, 6.955, 20.348], [0.372, 5.232, 19.58], [9.721, 4.811, 24.495], [4.469, 4.479, 22.682], [2.943, 9.601, 17.69], [9.72, 7.251, 24.432], [4.587, 6.723, 20.453], [4.466, 1.952, 22.492], [2.718, 8.616, 22.967], [6.468, 6.28, 19.683], [0.875, 2.626, 18.74], [2.172, 5.353, 17.357], [9.288, 8.935, 15.558], [9.938, 7.435, 16.599], [9.721, -0.444, 24.493], [6.22, 4.804, 24.495], [9.889, 8.35, 20.778], [5.81, 9.514, 17.805], [8.258, 1.991, 20.412], [2.715, -0.446, 24.496], [5.545, 8.562, 20.582], [7.969, 4.483, 22.68], [0.972, 7.205, 22.478], [6.216, 1.997, 24.446], [9.718, 3.368, 22.976], [8.327, 1.329, 16.775], [0.572, 1.828, 16.313], [9.321, 7.051, 12.95], [2.127, 6.829, 13.895], [6.471, 7.799, 15.885], [6.995, 5.44, 13.974], [3.044, 1.288, 15.752], [5.658, 1.119, 15.94], [2.527, 1.169, 13.2], [0.283, 0.98, 13.936], [4.915, 7.215, 13.384], [4.338, 7.517, 18.562], [8.452, 8.019, 18.092], [3.545, 8.225, 11.246], [9.73, 0.411, 15.785], [1.911, 1.047, 17.537], [7.65, 8.716, 13.866], [2.542, 7.331, 17.384], [5.523, 6.09, 15.252], [2.674, 6.039, 20.154], [5.796, 2.793, 17.845], [9.115, 3.132, 14.155], [4.433, 2.655, 16.29], [8.343, 0.627, 13.972], [5.571, 3.916, 12.584], [3.789, 7.051, 15.813], [4.671, 4.151, 14.98], [6.285, 5.572, 17.182], [4.426, 9.579, 15.708], [9.689, 3.597, 17.05], [8.907, 5.073, 13.539], [1.242, 7.789, 15.89]]}, "run_times": ["melt and quench of 2 cells with the learned potential PET-MAD, 64 runs (174 atoms): 2,868 to 5,263 s each on 4 vCPUs (AMD EPYC, Intel Xeon).", "r²SCAN relaxation, 127 runs (174 atoms): 126 to 1,047 s each on 16 vCPUs (AMD EPYC, Intel Xeon).", "HSE06 single point, 4 runs (174 atoms): 421 to 773 s each on 16 vCPUs (AMD EPYC)."]}